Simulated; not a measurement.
{"conductor": "Cu3Al (space group Pmmn)", "space_group": "Pmmn (59)", "shape": "a free-standing (010) film with both faces ending in Al and Cu", "atoms_in_the_bare_cut's_repeat": "Al3Cu7", "nominal_thickness_nm_at_r²SCAN's_lattice": 0.64, "series": ["The (010) films of Cu3Al (space group Pmmn) with both faces ending in Al and Cu", "Conductors' bare films of about 0.7 nm in thickness"], "about": "The ballistic conductance counts the channels that are open along the current, with the atoms at rest. It's the most that this perfect periodic structure could pass, with ideal contacts, and isn't a resistivity: a real line conducts far less once it's longer than a mean free path, and roughness can scatter its surface's states most.", "method": "Plane-wave PAW DFT in VASP, in r²SCAN, PBEsol and RPBE, at 450 eV, with the datasets Al and Cu, about 15 Å of vacuum and no dipole correction. The structure is r²SCAN's, and in PBEsol and RPBE it's scaled evenly to that method's own bulk volume, without being relaxed again. The self-consistent run, which gives the work function, has a Gaussian smearing of 0.06 eV, and k-points that span 60 Å or more. In its fixed potential we took the bands and their slopes at 921 k-points in r²SCAN, on a mesh that is 3 times as fine near the Fermi level. Our own script then continued each level linearly across its cell of that mesh, found the chemical potential at 300 K, and averaged the number of open channels over the electrons' energies. The bulk's values are calculated likewise, along the same direction. The nominal thickness is that of a layer that holds the conductor's atoms at the bulk's mean volume for an atom. The excess energy is at 0 K, over as much of the bulk crystal as its atoms make, with the rest as Al metal. That is a lower bound, as the conductor may form a richer compound before it can stand beside that element. 1 fΩ m² is 10⁻¹⁵ Ω m², and one quantum is 77.5 µS.", "structure_found_by": "It's a flat cut through the crystal. It keeps r²SCAN's bulk lattice along its plane, in the shortest repeat. PBEsol relaxed all its atoms, both as cut and from a shaken start with no symmetry. The shaken one ended no lower, to within 5 meV, so r²SCAN then relaxed the other. Longer repeats and other packings weren't searched, so it needn't be the lowest form, and a real film might reconstruct or break up. r²SCAN's relaxation has 0.1 eV of smearing, and k-points that span 40 Å or more. With those it also tried a start with parallel moments and one with mixed signs. No moment of 0.1 μB stayed that lowers the cell by 3 meV, so the final runs start with no spin.", "tests": "Our sums gave free electrons' exact conductance within 1% in one, two and three dimensions, but they can miscount at a node or a small gap, usually upwards, unless the mesh there is very fine. Several metals' bulk conductances are within about 1% of those that a second code, our DFT code, gave by another method, and CoSi's and CuAl2's within 3%. A finer mesh moved most tested bulks' by at most about 1%. In seven films, of Cu, Ru, Mo, NiAl, MoP, CoSi and NbAs, a cutoff of 600 eV, 5 Å more vacuum, denser k-points or a finer mesh for the bands moved r²SCAN's conductance by at most 1.1%, its excess energy by 0.4% and its work function by 0.03 eV (0.7%). ", "lab_check": "The conductance hasn't been checked against measurements. The work functions missed our check, on 24 clean faces of ten elements, in films of 1.5 nm or more, against Derry, Kern and Worth's recommended values (as arXiv:1902.07811 quotes them). On average r²SCAN's were 0.28 eV (5.9%) off, PBEsol's 0.20 eV (4.2%) and RPBE's 0.41 eV (8.7%), mostly too low, where our mark was 5%. Their changes between faces were 38 to 43% off, against a mark of 35%, though about 89% had the right sign.", "results": {"r²SCAN": {"ballistic_conductance_along": {"[100]": {"in_quanta_of_2e2_over_h_per_nm_of_width": 9.23, "per_area_of_the_cross_section_per_fOhm_m2": 1.11, "the_bulk's_per_fOhm_m2": 1.05, "over_the_bulk's": 1.06, "quanta_with_the_chemical_potential_shifted_by_eV": {"-0.2": 9.16, "-0.1": 9.53, "+0.1": 8.64, "+0.2": 8.28}, "conductivity_over_the_bulk's_if_all_states_had_one_lifetime": 0.901}, "[001]": {"in_quanta_of_2e2_over_h_per_nm_of_width": 7.8, "per_area_of_the_cross_section_per_fOhm_m2": 0.941, "the_bulk's_per_fOhm_m2": 0.944, "over_the_bulk's": 0.997, "quanta_with_the_chemical_potential_shifted_by_eV": {"-0.2": 8.38, "-0.1": 8.51, "+0.1": 7.11, "+0.2": 7.3}, "conductivity_over_the_bulk's_if_all_states_had_one_lifetime": 0.915}}, "density_of_states_at_the_chemical_potential_per_eV_and_atom_of_the_conductor": 0.443, "the_bulk's_density_of_states": 0.305, "work_function_eV": 4.53, "excess_energy_eV_per_atom": 0.356, "excess_energy_per_nominal_surface_J_m2": 1.52}, "PBEsol": {"lengths_scaled_by": 0.998, "ballistic_conductance_along": {"[100]": {"in_quanta_of_2e2_over_h_per_nm_of_width": 9.47, "per_area_of_the_cross_section_per_fOhm_m2": 1.14, "the_bulk's_per_fOhm_m2": 1.06, "over_the_bulk's": 1.08, "quanta_with_the_chemical_potential_shifted_by_eV": {"-0.2": 9.23, "-0.1": 9.63, "+0.1": 8.7, "+0.2": 8.28}, "conductivity_over_the_bulk's_if_all_states_had_one_lifetime": 0.906}, "[001]": {"in_quanta_of_2e2_over_h_per_nm_of_width": 8.03, "per_area_of_the_cross_section_per_fOhm_m2": 0.97, "the_bulk's_per_fOhm_m2": 0.957, "over_the_bulk's": 1.01, "quanta_with_the_chemical_potential_shifted_by_eV": {"-0.2": 8.38, "-0.1": 8.58, "+0.1": 7.27, "+0.2": 8.0}, "conductivity_over_the_bulk's_if_all_states_had_one_lifetime": 0.919}}, "density_of_states_at_the_chemical_potential_per_eV_and_atom_of_the_conductor": 0.485, "the_bulk's_density_of_states": 0.322, "work_function_eV": 4.5, "excess_energy_eV_per_atom": 0.369, "excess_energy_per_nominal_surface_J_m2": 1.58}, "RPBE": {"lengths_scaled_by": 1.0232, "ballistic_conductance_along": {"[100]": {"in_quanta_of_2e2_over_h_per_nm_of_width": 9.39, "per_area_of_the_cross_section_per_fOhm_m2": 1.11, "the_bulk's_per_fOhm_m2": 1.01, "over_the_bulk's": 1.09, "quanta_with_the_chemical_potential_shifted_by_eV": {"-0.2": 8.97, "-0.1": 9.47, "+0.1": 8.69, "+0.2": 8.13}, "conductivity_over_the_bulk's_if_all_states_had_one_lifetime": 0.913}, "[001]": {"in_quanta_of_2e2_over_h_per_nm_of_width": 7.74, "per_area_of_the_cross_section_per_fOhm_m2": 0.913, "the_bulk's_per_fOhm_m2": 0.936, "over_the_bulk's": 0.975, "quanta_with_the_chemical_potential_shifted_by_eV": {"-0.2": 7.95, "-0.1": 8.14, "+0.1": 7.5, "+0.2": 8.06}, "conductivity_over_the_bulk's_if_all_states_had_one_lifetime": 0.854}}, "density_of_states_at_the_chemical_potential_per_eV_and_atom_of_the_conductor": 0.483, "the_bulk's_density_of_states": 0.336, "work_function_eV": 4.31, "excess_energy_eV_per_atom": 0.29, "excess_energy_per_nominal_surface_J_m2": 1.18}}, "agreement_on_the_conductance_per_area": {"[100]": {"range_across_methods_as_percent_of_their_mean": 3, "it_is": "above the bulk's in every method"}, "[001]": {"range_across_methods_as_percent_of_their_mean": 6, "it_is": "within 3% of the bulk's in at least one method"}}, "inside_the_film": {"about": "In r²SCAN. The shares of the conductance along [100] weigh each state by its projections on the atoms' spheres, which favour d orbitals.", "layers": 5, "spacings_of_the_top_layers_in_the_bulk_and_here_A": [[1.284, 1.174], [1.284, 1.357], [1.284, 1.357]], "percent_of_the_conductance_by_layer_from_the_top": [["AlCu", 17.6], ["Cu2", 24.7], ["AlCu", 15.5], ["Cu2", 24.7], ["AlCu", 17.6]]}, "structure_in_r²SCAN": {"repeat_A": [[4.1885, 0.0, 0.0], [0.0, 4.4724, 0.0]], "currents'_directions": {"[100]": [1.0, 0.0, 0.0], "[001]": [0.0, -1.0, 0.0]}, "atoms_A": [["Cu", 2.094, -1.539, 7.541], ["Al", 0.0, -2.947, 7.496], ["Cu", 2.094, 0.728, 8.681], ["Cu", 0.0, -0.716, 8.704], ["Cu", 0.0, -2.997, 10.05], ["Al", 2.094, -1.464, 10.05], ["Cu", 0.0, -0.716, 11.396], ["Cu", 2.094, 0.728, 11.419], ["Cu", 2.094, -1.539, 12.559], ["Al", 0.0, -2.947, 12.604]]}, "run_times": ["r²SCAN relaxation of a bulk crystal, in VASP, 4 runs (1 to 8 atoms): 12 to 342 s each on 16 vCPUs (AMD EPYC, Intel Xeon).", "r²SCAN bands of a bulk crystal, in VASP (8 atoms): 1,508 s on 32 vCPUs (AMD EPYC).", "PBEsol relaxation of a bulk crystal, in VASP, 4 runs (1 to 8 atoms): 6 to 283 s each on 16 vCPUs (AMD EPYC).", "PBEsol bands of a bulk crystal, in VASP (8 atoms): 558 s on 32 vCPUs (AMD EPYC).", "RPBE relaxation of a bulk crystal, in VASP, 4 runs (1 to 8 atoms): 6 to 241 s each on 16 vCPUs (AMD EPYC).", "RPBE bands of a bulk crystal, in VASP (8 atoms): 674 s on 32 vCPUs (AMD EPYC).", "PBEsol relaxation of a film, in VASP, 2 runs (10 atoms): 140 to 406 s each on 16 vCPUs (AMD EPYC).", "r²SCAN relaxation of a film, in VASP (10 atoms): 375 s on 16 vCPUs (Intel Xeon).", "r²SCAN single point of a film, in VASP, 2 runs (10 atoms): 307 to 326 s each on 16 vCPUs (AMD EPYC).", "r²SCAN bands of a film, in VASP (10 atoms): 4,683 s on 16 vCPUs (Intel Xeon).", "r²SCAN single point of a bulk crystal, in VASP, 2 runs (1 to 8 atoms): 20 to 508 s each on 16 vCPUs (AMD EPYC).", "PBEsol bands of a film, in VASP (10 atoms): 1,847 s on 16 vCPUs (AMD EPYC).", "PBEsol single point of a bulk crystal, in VASP, 2 runs (1 to 8 atoms): 5 to 266 s each on 16 vCPUs (AMD EPYC).", "RPBE bands of a film, in VASP (10 atoms): 1,920 s on 16 vCPUs (AMD EPYC).", "RPBE single point of a bulk crystal, in VASP, 2 runs (1 to 8 atoms): 37 to 247 s each on 16 vCPUs (AMD EPYC)."]}